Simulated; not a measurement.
{"fragment": "CH3N(CH)CH3", "formula": "C3H7N", "face": "NiAl(110)", "about": "Part of a network of reactions for the thermal atomic layer deposition of NiAl on itself. The slab was cut from the crystal at rev-vdW-DF2's lattice (a = 2.881 Å), and is 6.2 Å thick, with its lowest 50% of atoms held and Al and Ni outermost. In rev-vdW-DF2 it had the lowest surface energy of 8 endings of 5 low-index faces that aren't polar, each in its smallest cell, at chemical potentials midway between those of the film's equilibria with its two neighbouring solids. In rev-vdW-DF2's tests of this slab with Cl, CO and an adatom, a finer k-mesh than the energies' moved an energy of adsorption by up to 0.02 eV (1.2%), a wider cell (where the site was the same) by 0.01 eV (1.1%), and more held layers by 0.04 eV (2.9%), where the percentages are of those energies' mean size.", "method": "Plane-wave PAW DFT. rev-vdW-DF2 made the structures and vibrations, from starts that learned potentials proposed, and r²SCAN+rVV10, optB88-vdW and RPBE are single points on those structures. optB88-vdW is close kin to rev-vdW-DF2, so their agreement shows little, and RPBE has no dispersion, so it binds large fragments too weakly. A star marks what is adsorbed. Each fragment is alone in its cell on a clean face, where a film that grows is crowded and rough. Energies are electronic, with no zero-point energy unless they say so. The slab is Al32Ni32, with its lowest 32 atoms held, in a cell of 0.94 nm² by 25 Å, with a dipole correction. Its k-mesh is 2×2 shifted for structures and 3×3 for energies, which are extrapolated from a Gaussian smearing of 0.2 eV. Each energy had a search for lower electronic states. rev-vdW-DF2's also tested for a magnet, and the other methods have spin only where it found one. Free molecules and solids were relaxed in rev-vdW-DF2 too, in cells and meshes of their own, and each method has one cutoff for them and the slab. Atoms count as bonded within 1.22 times the sum of their covalent radii plus 0.1 Å, and hollows of different stacking aren't told apart. Wavenumbers are with the slab held still, so by the reduced mass the stretch of a bond to one of its atoms is too low, by up to about half where that atom is much the lighter.", "search": "The learned potential PET-MAD relaxed 112 starts, which were made by docking it at random sites. It then tried 64 changes to the lowest. Another learned potential relaxed 144 more starts. DFT relaxed 5 of the proposed structures.", "known_errors": ["Against 9 binding energies of H, O and small molecules on Ru, Rh and Ir, derived from measurements, the mean absolute error was 0.33 eV (29% of the mean size) in rev-vdW-DF2, 0.49 (43%) in r²SCAN+rVV10, 0.33 (29%) in optB88-vdW and 0.29 (25%) in RPBE. In rev-vdW-DF2, all of them were too strong. RPBE's error is mostly that of NH₃ and two alkanes, which it binds too weakly or not at all. In rev-vdW-DF2, 7 differences between them of over 0.2 eV (0.61 on average) were 25% off, and 100% had the right sign. So rev-vdW-DF2 missed our pass mark (0.2 eV and 25%, with differences under 50% off and 85% right in sign). Trends between faces are barely tested. No measured case had a halogen, a precursor or a large ligand, or was on Mo or a compound.", "A random 75 early fragments were searched again, about three times as hard and from another seed. In rev-vdW-DF2 that found a state over 0.1 eV lower (3% of a mean formation energy) in 6 of them, by at most 0.8 eV. The larger ones among them had had about 50 to 65 starts on PET-MAD, where later ones have 112."], "formation_energy_eV": {"reaction": "3 CH4(g) + NH3(g) → CH3N(CH)CH3* + 4 H2(g)", "rev-vdW-DF2": 2.92, "r²SCAN+rVV10": 3.21, "optB88-vdW": 2.85, "RPBE": 4.48, "range": "1.63 eV, 48% of their mean size (0.36 eV without RPBE)", "signs": "agree"}, "in_rev-vdW-DF2": {"bonded": "C to 2 Al and 1 Ni; N to 1 Al", "bonds_to_the_slab_Å": {"C1–Ni(s)": [1.98], "C1–Al(s)": [2.02, 2.52], "N3–Al(s)": [2.04]}, "own_bonds_Å": {"C1–N3": 1.5, "N3–C4": 1.48, "N3–C8": 1.48}, "bader_charge_e": -1.06, "bader_charges_e": {"C1": -0.6, "N3": -1.14, "C4": 0.28, "C8": 0.28}, "work_function_eV": {"clean": 4.89, "with_it": 4.02}, "d_band_centre_of_the_bonded_atoms_when_clean_eV": -1.53, "largest_move_of_a_slab_atom_Å": 0.17, "poses_and_their_eV_above_it_on_the_structures_mesh": [["C to 2 Al and 1 Ni; N to 1 Al", 0.0], ["C to 1 Al and 2 Ni; N to 1 Al", 0.21], ["C to 1 Ni", 0.43]], "structure_Å": "C1 0.00 0.00 1.46; H2 0.73 0.13 2.28; N3 -1.27 -0.60 2.00; C4 -2.03 0.36 2.83; H5 -2.27 1.25 2.23; H6 -2.97 -0.11 3.16; H7 -1.43 0.66 3.70; C8 -1.01 -1.81 2.83; H9 -0.47 -2.55 2.22; H10 -1.96 -2.23 3.17; H11 -0.38 -1.53 3.70; Al(s) -0.21 1.47 0.09; Al(s) -1.90 -0.94 0.10; Ni(s) 0.74 -0.98 -0.10"}, "run_times": ["a search for a fragment's poses with the learned potential PET-MAD (75 atoms): 352 s on 16 vCPUs (AMD EPYC).", "relaxations with a learned potential, and not DFT (75 atoms): 20 s on one shared H100.", "rev-vdW-DF2 relaxation of a slab, 6 runs (64 to 75 atoms): 23 to 228 s each on 16 vCPUs (AMD EPYC).", "rev-vdW-DF2 single point on a slab, with a search for lower electronic states, 3 runs (64 to 75 atoms): 12 to 169 s each on 16 vCPUs (AMD EPYC).", "r²SCAN+rVV10 single point on a slab, with a search for lower electronic states, 2 runs (64 to 75 atoms): 68 to 133 s each on 16 vCPUs (AMD EPYC).", "optB88-vdW single point on a slab, with a search for lower electronic states, 2 runs (64 to 75 atoms): 25 to 42 s each on 16 vCPUs (AMD EPYC).", "RPBE single point on a slab, with a search for lower electronic states, 2 runs (64 to 75 atoms): 17 to 31 s each on 16 vCPUs (AMD EPYC).", "rev-vdW-DF2 force constants of an adsorbate by finite differences in the DFT code, 2 runs (75 atoms): 441 to 452 s each on 16 vCPUs (AMD EPYC)."]}